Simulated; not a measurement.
{"material": "amorphous Sr₀.₅Ti₀.₅O₀.₉₁N₀.₃₉ on GaN", "family": "amorphous insulators on GaN and silicon carbide", "design": {"channel": "GaN", "host": "Ti", "guest": "Sr", "share": 0.5, "nitrogen": 0.3}, "what": "one periodic stack of amorphous Sr₀.₅Ti₀.₅O₀.₉₁N₀.₃₉ and GaN(0001), with two interfaces", "formula": "Ga120Sr25Ti25H18N142O51", "method": "Quenched from the melt with the learned potential PET-MAD, and partly relaxed in r²SCAN with the channel's inner planes held. The barriers use this stack's line-up, HSE06 edges for the channel, and dielectric-dependent PBE0 edges for the vibrating glass. The channel is two mirrored halves, whose backs are capped with hydrogen and face each other across a gap.", "check_against_measurements": {"summary": "Barriers for holes were compared with 18 photoemission values from three groups, mostly of simple oxides on GaN. A change of insulator within one group's values was 0.63 eV off, against 1.03 eV for predicting no change, but among the metal oxides alone it was hardly better than predicting no change. Barriers for electrons failed the same check (1.6 eV off, no better than no change), and oxynitrides, the interface's own dipole and the other properties are unchecked.", "properties": {"barrier for holes": {"bar": "missed, with an error in a change of 0.63 eV, where 0.5 was allowed and predicting no change gives 1.03", "least_change_taken_as_resolved": "0.65 eV"}}, "failed": {"barrier for electrons": "an error in a change of 1.63 eV, against a bar of 0.50 and 1.60 for predicting no change"}}, "known_limit": "Against 12 measured cases on GaN and SiC, ten of this method's conduction edges were within about 0.8 eV, as often high as low. MgO's was about 3 eV too low, and that of an oxide of Al and Ti 1.5 eV too high. So a change in the barrier for electrons between insulators was no better than predicting none.", "caveats": ["By our own rule, a cell is partly crystallised if its cations' strongest Bragg peak is over half a perfect crystal's. Glassy ones have 0.15 to 0.4 of it, and some lie between.", "The hybrid's gaps of these glasses can miss those of real films by about 2 eV either way. Silica's is 9.9 eV against a measured 8.9 (Afanas'ev and Stesmans, 2000), and MgO's barriers on GaN are 2.3 eV for holes and 0.1 for electrons, against a measured 1.2 and 2.8 (Supardan and colleagues, 2019)."], "against_photoemission": "This very pair wasn't compared. In the check's TiO₂ on GaN, the insulator's conduction edge over the channel's valence edge is 0.53 eV above one group's measured value, and the barrier for holes is 0.34 eV above one group's measured value. Nitrogen moves the valence edge, and this design may miss by another amount.", "quench_ps": 13.8, "partly_crystallised": false, "strongest_bragg_peak_of_the_cations": 0.176, "barriers_ev": {"electrons": 1.964, "holes": -0.969}, "r2scan_gap_at_one_k_point_ev": 0.406, "largest_force_left_ev_angstrom": 0.116, "structure_from_learned_potential": {"lattice_angstrom": [[9.567, 5.524, 0.0], [-9.567, 5.524, 0.0], [0.0, 0.0, 49.225]], "sites_fractional": [["Ga", 0.001, 0.4983, 0.5635], ["Ga", 0.1676, 0.8389, 0.5608], ["Ga", 0.002, 0.0097, 0.5717], ["Ga", 0.179, 0.3374, 0.5703], ["Ga", 0.336, 0.6705, 0.5736], ["Ga", 0.3316, 0.1634, 0.5663], ["Ga", 0.4982, 0.4996, 0.5645], ["Ga", 0.6644, 0.8224, 0.5753], ["Ga", 0.4943, 0.9925, 0.5699], ["Ga", 0.6754, 0.3391, 0.5694], ["Ga", 0.8362, 0.6675, 0.5709], ["Ga", 0.8238, 0.1569, 0.5713], ["N", 0.1674, 0.6689, 0.557], ["N", 0.3352, 0.0003, 0.5537], ["N", 0.1673, 0.1691, 0.5551], ["N", 0.3356, 0.5076, 0.556], ["N", 0.5022, 0.8287, 0.5581], ["N", 0.503, 0.3336, 0.5571], ["N", 0.67, 0.663, 0.557], ["N", 0.8279, 0.9922, 0.5582], ["N", 0.663, 0.1657, 0.5574], ["N", 0.8388, 0.5046, 0.5554], ["N", 0.9992, 0.8391, 0.5577], ["N", 0.0021, 0.3296, 0.5596], ["Ga", 0.1689, 0.6665, 0.5158], ["Ga", 0.3362, 0.0018, 0.5148], ["Ga", 0.1657, 0.1663, 0.5165], ["Ga", 0.3328, 0.5013, 0.5165], ["Ga", 0.5013, 0.8322, 0.5185], ["Ga", 0.5008, 0.3331, 0.5164], ["Ga", 0.668, 0.6687, 0.5171], ["Ga", 0.8315, 0.9977, 0.5184], ["Ga", 0.6661, 0.1659, 0.5176], ["Ga", 0.8325, 0.5008, 0.516], ["Ga", 0.9972, 0.8347, 0.5167], ["Ga", 0.9998, 0.3299, 0.5172], ["N", 0.0, 0.5, 0.5042], ["N", 0.1667, 0.8333, 0.5042], ["N", 0.0, 0.0, 0.5042], ["N", 0.1667, 0.3333, 0.5042], ["N", 0.3333, 0.6667, 0.5042], ["N", 0.3333, 0.1667, 0.5042], ["N", 0.5, 0.5, 0.5042], ["N", 0.6667, 0.8333, 0.5042], ["N", 0.5, 0.0, 0.5042], ["N", 0.6667, 0.3333, 0.5042], ["N", 0.8333, 0.6667, 0.5042], ["N", 0.8333, 0.1667, 0.5042], ["Ga", 0.0, 0.5, 0.4645], ["Ga", 0.1667, 0.8333, 0.4645], ["Ga", 0.0, 0.0, 0.4645], ["Ga", 0.1667, 0.3333, 0.4645], ["Ga", 0.3333, 0.6667, 0.4645], ["Ga", 0.3333, 0.1667, 0.4645], ["Ga", 0.5, 0.5, 0.4645], ["Ga", 0.6667, 0.8333, 0.4645], ["Ga", 0.5, 0.0, 0.4645], ["Ga", 0.6667, 0.3333, 0.4645], ["Ga", 0.8333, 0.6667, 0.4645], ["Ga", 0.8333, 0.1667, 0.4645], ["N", 0.1667, 0.6667, 0.4515], ["N", 0.3333, 1.0, 0.4515], ["N", 0.1667, 0.1667, 0.4515], ["N", 0.3333, 0.5, 0.4515], ["N", 0.5, 0.8333, 0.4515], ["N", 0.5, 0.3333, 0.4515], ["N", 0.6667, 0.6667, 0.4515], ["N", 0.8333, 1.0, 0.4515], ["N", 0.6667, 0.1667, 0.4515], ["N", 0.8333, 0.5, 0.4515], ["N", 0.0, 0.8333, 0.4515], ["N", 1.0, 0.3333, 0.4515], ["Ga", 0.1667, 0.6667, 0.4117], ["Ga", 0.3333, 1.0, 0.4117], ["Ga", 0.1667, 0.1667, 0.4117], ["Ga", 0.3333, 0.5, 0.4117], ["Ga", 0.5, 0.8333, 0.4117], ["Ga", 0.5, 0.3333, 0.4117], ["Ga", 0.6667, 0.6667, 0.4117], ["Ga", 0.8333, 1.0, 0.4117], ["Ga", 0.6667, 0.1667, 0.4117], ["Ga", 0.8333, 0.5, 0.4117], ["Ga", 0.0, 0.8333, 0.4117], ["Ga", 1.0, 0.3333, 0.4117], ["N", 0.0, 0.5, 0.3987], ["N", 0.1667, 0.8333, 0.3987], ["N", 0.0, 0.0, 0.3987], ["N", 0.1667, 0.3333, 0.3987], ["N", 0.3333, 0.6667, 0.3987], ["N", 0.3333, 0.1667, 0.3987], ["N", 0.5, 0.5, 0.3987], ["N", 0.6667, 0.8333, 0.3987], ["N", 0.5, 0.0, 0.3987], ["N", 0.6667, 0.3333, 0.3987], ["N", 0.8333, 0.6667, 0.3987], ["N", 0.8333, 0.1667, 0.3987], ["Ga", 0.0, 0.5, 0.3589], ["Ga", 0.1667, 0.8333, 0.3589], ["Ga", 0.0, 0.0, 0.3589], ["Ga", 0.1667, 0.3333, 0.3589], ["Ga", 0.3333, 0.6667, 0.3589], ["Ga", 0.3333, 0.1667, 0.3589], ["Ga", 0.5, 0.5, 0.3589], ["Ga", 0.6667, 0.8333, 0.3589], ["Ga", 0.5, 0.0, 0.3589], ["Ga", 0.6667, 0.3333, 0.3589], ["Ga", 0.8333, 0.6667, 0.3589], ["Ga", 0.8333, 0.1667, 0.3589], ["N", 0.1667, 0.6667, 0.3459], ["N", 0.3333, 1.0, 0.3459], ["N", 0.1667, 0.1667, 0.3459], ["N", 0.3333, 0.5, 0.3459], ["N", 0.5, 0.8333, 0.3459], ["N", 0.5, 0.3333, 0.3459], ["N", 0.6667, 0.6667, 0.3459], ["N", 0.8333, 1.0, 0.3459], ["N", 0.6667, 0.1667, 0.3459], ["N", 0.8333, 0.5, 0.3459], ["N", 0.0, 0.8333, 0.3459], ["N", 1.0, 0.3333, 0.3459], ["H", 0.3333, 1.0, 0.3252], ["H", 0.1667, 0.1667, 0.3252], ["H", 0.3333, 0.5, 0.3252], ["H", 0.5, 0.8333, 0.3252], ["H", 0.6667, 0.6667, 0.3252], ["H", 0.6667, 0.1667, 0.3252], ["H", 0.8333, 0.5, 0.3252], ["H", 0.0, 0.8333, 0.3252], ["H", 1.0, 0.3333, 0.3252], ["Ga", 0.0019, 0.4991, 0.999], ["Ga", 0.1604, 0.8285, 0.0024], ["Ga", 0.0008, 0.9991, 0.9971], ["Ga", 0.1658, 0.3328, 0.0014], ["Ga", 0.33, 0.6645, 1.0], ["Ga", 0.3321, 0.1656, 1.0], ["Ga", 0.5004, 0.4998, 0.0014], ["Ga", 0.6653, 0.8296, 0.0], ["Ga", 0.4965, 0.9997, 0.0072], ["Ga", 0.6616, 0.3338, 0.9984], ["Ga", 0.8348, 0.6672, 0.0017], ["Ga", 0.8297, 0.1642, 0.9967], ["N", 0.1654, 0.6635, 0.014], ["N", 0.3294, 0.9976, 0.0144], ["N", 0.1647, 0.1647, 0.0128], ["N", 0.3337, 0.5019, 0.0138], ["N", 0.4984, 0.8324, 0.0128], ["N", 0.4977, 0.3314, 0.0137], ["N", 0.6667, 0.6659, 0.0142], ["N", 0.8327, 0.0, 0.0109], ["N", 0.6657, 0.1677, 0.012], ["N", 0.8326, 0.4965, 0.012], ["N", 0.9968, 0.835, 0.0141], ["N", 0.9941, 0.3288, 0.012], ["Ga", 0.1664, 0.6656, 0.0532], ["Ga", 0.3314, 0.0001, 0.0541], ["Ga", 0.166, 0.1658, 0.0524], ["Ga", 0.3336, 0.5002, 0.0531], ["Ga", 0.4998, 0.8312, 0.0535], ["Ga", 0.4999, 0.3331, 0.0529], ["Ga", 0.6668, 0.6664, 0.0533], ["Ga", 0.8344, 0.0007, 0.0516], ["Ga", 0.6692, 0.1693, 0.0529], ["Ga", 0.8336, 0.4995, 0.0523], ["Ga", 0.9991, 0.8342, 0.0532], ["Ga", 0.999, 0.3328, 0.0522], ["N", 0.0, 0.5, 0.0658], ["N", 0.1667, 0.8333, 0.0658], ["N", 0.0, 0.0, 0.0658], ["N", 0.1667, 0.3333, 0.0658], ["N", 0.3333, 0.6667, 0.0658], ["N", 0.3333, 0.1667, 0.0658], ["N", 0.5, 0.5, 0.0658], ["N", 0.6667, 0.8333, 0.0658], ["N", 0.5, 0.0, 0.0658], ["N", 0.6667, 0.3333, 0.0658], ["N", 0.8333, 0.6667, 0.0658], ["N", 0.8333, 0.1667, 0.0658], ["Ga", 0.0, 0.5, 0.1055], ["Ga", 0.1667, 0.8333, 0.1055], ["Ga", 0.0, 0.0, 0.1055], ["Ga", 0.1667, 0.3333, 0.1055], ["Ga", 0.3333, 0.6667, 0.1055], ["Ga", 0.3333, 0.1667, 0.1055], ["Ga", 0.5, 0.5, 0.1055], ["Ga", 0.6667, 0.8333, 0.1055], ["Ga", 0.5, 0.0, 0.1055], ["Ga", 0.6667, 0.3333, 0.1055], ["Ga", 0.8333, 0.6667, 0.1055], ["Ga", 0.8333, 0.1667, 0.1055], ["N", 0.1667, 0.6667, 0.1185], ["N", 0.3333, 1.0, 0.1185], ["N", 0.1667, 0.1667, 0.1185], ["N", 0.3333, 0.5, 0.1185], ["N", 0.5, 0.8333, 0.1185], ["N", 0.5, 0.3333, 0.1185], ["N", 0.6667, 0.6667, 0.1185], ["N", 0.8333, 1.0, 0.1185], ["N", 0.6667, 0.1667, 0.1185], ["N", 0.8333, 0.5, 0.1185], ["N", 0.0, 0.8333, 0.1185], ["N", 1.0, 0.3333, 0.1185], ["Ga", 0.1667, 0.6667, 0.1583], ["Ga", 0.3333, 1.0, 0.1583], ["Ga", 0.1667, 0.1667, 0.1583], ["Ga", 0.3333, 0.5, 0.1583], ["Ga", 0.5, 0.8333, 0.1583], ["Ga", 0.5, 0.3333, 0.1583], ["Ga", 0.6667, 0.6667, 0.1583], ["Ga", 0.8333, 1.0, 0.1583], ["Ga", 0.6667, 0.1667, 0.1583], ["Ga", 0.8333, 0.5, 0.1583], ["Ga", 0.0, 0.8333, 0.1583], ["Ga", 1.0, 0.3333, 0.1583], ["N", 0.0, 0.5, 0.1713], ["N", 0.1667, 0.8333, 0.1713], ["N", 0.0, 0.0, 0.1713], ["N", 0.1667, 0.3333, 0.1713], ["N", 0.3333, 0.6667, 0.1713], ["N", 0.3333, 0.1667, 0.1713], ["N", 0.5, 0.5, 0.1713], ["N", 0.6667, 0.8333, 0.1713], ["N", 0.5, 0.0, 0.1713], ["N", 0.6667, 0.3333, 0.1713], ["N", 0.8333, 0.6667, 0.1713], ["N", 0.8333, 0.1667, 0.1713], ["Ga", 0.0, 0.5, 0.211], ["Ga", 0.1667, 0.8333, 0.211], ["Ga", 0.0, 0.0, 0.211], ["Ga", 0.1667, 0.3333, 0.211], ["Ga", 0.3333, 0.6667, 0.211], ["Ga", 0.3333, 0.1667, 0.211], ["Ga", 0.5, 0.5, 0.211], ["Ga", 0.6667, 0.8333, 0.211], ["Ga", 0.5, 0.0, 0.211], ["Ga", 0.6667, 0.3333, 0.211], ["Ga", 0.8333, 0.6667, 0.211], ["Ga", 0.8333, 0.1667, 0.211], ["N", 0.1667, 0.6667, 0.2241], ["N", 0.3333, 1.0, 0.2241], ["N", 0.1667, 0.1667, 0.2241], ["N", 0.3333, 0.5, 0.2241], ["N", 0.5, 0.8333, 0.2241], ["N", 0.5, 0.3333, 0.2241], ["N", 0.6667, 0.6667, 0.2241], ["N", 0.8333, 1.0, 0.2241], ["N", 0.6667, 0.1667, 0.2241], ["N", 0.8333, 0.5, 0.2241], ["N", 0.0, 0.8333, 0.2241], ["N", 1.0, 0.3333, 0.2241], ["H", 0.3333, 1.0, 0.2448], ["H", 0.1667, 0.1667, 0.2448], ["H", 0.3333, 0.5, 0.2448], ["H", 0.5, 0.8333, 0.2448], ["H", 0.6667, 0.6667, 0.2448], ["H", 0.6667, 0.1667, 0.2448], ["H", 0.8333, 0.5, 0.2448], ["H", 0.0, 0.8333, 0.2448], ["H", 1.0, 0.3333, 0.2448], ["O", 0.0771, 0.187, 0.7208], ["N", 0.6285, 0.0296, 0.8396], ["N", 0.0301, 0.2772, 0.6516], ["N", 0.0331, 0.0714, 0.6082], ["Ti", 0.4495, 0.0469, 0.904], ["O", 0.6481, 0.5351, 0.9177], ["Ti", 0.2941, 0.6412, 0.8117], ["Sr", 0.1776, 0.4072, 0.7026], ["O", 0.7114, 0.1137, 0.7838], ["O", 0.2664, 0.2544, 0.8141], ["O", 0.8807, 0.9387, 0.8333], ["O", 0.3825, 0.595, 0.7273], ["O", 0.2408, 0.555, 0.8445], ["O", 0.4817, 0.2251, 0.9099], ["Ti", 0.7315, 0.779, 0.6464], ["O", 0.3278, 0.3331, 0.9256], ["Sr", 0.5129, 0.0953, 0.7579], ["Ti", 0.4626, 0.3241, 0.6738], ["N", 0.6422, 0.7633, 0.612], ["O", 0.3908, 0.4323, 0.684], ["O", 0.7183, 0.441, 0.8665], ["O", 0.3645, 0.8502, 0.6627], ["O", 0.3334, 0.564, 0.9137], ["Sr", 0.8984, 0.8324, 0.769], ["Ti", 0.3431, 0.4764, 0.9465], ["O", 0.9074, 0.0956, 0.9096], ["O", 0.856, 0.3155, 0.9067], ["Ti", 0.6829, 0.6668, 0.9465], ["Sr", 0.4988, 0.8474, 0.7065], ["Ti", 0.6839, 0.2524, 0.6949], ["Ti", 0.4746, 0.306, 0.9433], ["N", 0.066, 0.8459, 0.8076], ["O", 0.2981, 0.8853, 0.7149], ["Sr", 0.0292, 0.197, 0.8224], ["O", 0.2719, 0.1924, 0.6556], ["O", 0.821, 0.6638, 0.9637], ["Ti", 0.9061, 0.3429, 0.6593], ["N", 0.0986, 0.6567, 0.91], ["O", 0.2835, 0.6384, 0.6086], ["Sr", 0.2026, 0.2054, 0.7636], ["Ti", 0.8966, 0.7804, 0.8344], ["O", 0.6408, 0.3347, 0.9612], ["N", 0.3435, 0.1486, 0.962], ["O", 0.6449, 0.1092, 0.7172], ["N", 0.1407, 0.8166, 0.9648], ["O", 0.9697, 0.0806, 0.7785], ["O", 0.7155, 0.2073, 0.6588], ["O", 0.327, 0.9086, 0.9267], ["Sr", 0.5058, 0.4588, 0.8165], ["O", 0.1699, 0.3538, 0.8773], ["O", 0.7659, 0.8103, 0.9187], ["N", 0.5699, 0.4176, 0.6446], ["O", 0.2751, 0.3604, 0.6031], ["Ti", 0.6945, 0.1886, 0.816], ["N", 0.6093, 0.0319, 0.9053], ["Sr", 0.7353, 0.9131, 0.8736], ["Ti", 0.771, 0.5235, 0.6326], ["Ti", 0.1404, 0.7573, 0.8254], ["Ti", 0.7759, 0.1471, 0.9224], ["N", 0.0257, 0.9985, 0.9587], ["O", 0.5783, 0.7363, 0.6685], ["Ti", 0.1429, 0.8209, 0.8896], ["Ti", 0.4765, 0.7027, 0.7577], ["O", 0.1824, 0.3647, 0.9648], ["O", 0.4376, 0.8452, 0.7578], ["O", 0.4563, 0.1383, 0.6782], ["Sr", 0.9448, 0.6298, 0.6966], ["Ti", 0.19, 0.9814, 0.9461], ["Ti", 0.6456, 0.5374, 0.8791], ["N", 0.6654, 0.7963, 0.7468], ["O", 0.7864, 0.126, 0.6078], ["N", 0.0305, 0.7347, 0.8581], ["N", 0.0989, 0.9538, 0.909], ["N", 0.8877, 0.3694, 0.6957], ["O", 0.8721, 0.3254, 0.8227], ["N", 0.3392, 0.9693, 0.8719], ["O", 0.9333, 0.5167, 0.6453], ["O", 0.6183, 0.3795, 0.7018], ["Sr", 0.1932, 0.8033, 0.7602], ["O", 0.6393, 0.7943, 0.9634], ["Sr", 0.6036, 0.605, 0.708], ["Ti", 0.9442, 0.96, 0.9252], ["O", 0.1245, 0.8717, 0.6707], ["Sr", 0.4078, 0.5486, 0.6367], ["Sr", 0.2894, 0.2202, 0.8817], ["O", 0.2884, 0.0528, 0.7667], ["Sr", 0.0785, 0.3517, 0.9209], ["N", 0.3464, 0.8337, 0.8208], ["Sr", 0.3225, 0.0782, 0.8148], ["Sr", 0.0538, 0.0521, 0.682], ["Sr", 0.8435, 0.1, 0.7426], ["Sr", 0.1698, 0.7496, 0.6297], ["O", 0.8622, 0.6656, 0.6075], ["N", 0.8331, 0.9675, 0.6546], ["N", 0.1177, 0.6122, 0.8004], ["Ti", 0.9169, 0.1138, 0.6304], ["O", 0.7957, 0.6624, 0.6618], ["O", 0.7161, 0.3782, 0.6053], ["Ti", 0.2159, 0.1929, 0.6209], ["N", 0.4603, 0.4734, 0.866], ["Ti", 0.4512, 0.8984, 0.853], ["Ti", 0.3333, 0.5292, 0.8745], ["Ti", 0.1677, 0.6871, 0.9459], ["Sr", 0.8709, 0.5098, 0.7868], ["Sr", 0.6688, 0.8889, 0.8028], ["O", 0.3203, 0.6619, 0.9617], ["O", 0.9427, 0.6674, 0.7441], ["Sr", 0.5249, 0.1804, 0.6276], ["O", 0.3155, 0.1292, 0.6027], ["N", 0.4371, 0.6236, 0.7932], ["Sr", 0.5787, 0.9298, 0.6366], ["N", 0.506, 0.501, 0.9625], ["O", 0.0245, 0.5193, 0.9614], ["O", 0.7539, 0.7085, 0.863], ["O", 0.4699, 0.7615, 0.8716], ["O", 0.78, 0.659, 0.8078], ["Sr", 0.4929, 0.8027, 0.9266], ["Ti", 0.3045, 0.9495, 0.6823], ["Sr", 0.8354, 0.4906, 0.9316], ["O", 0.806, 0.1621, 0.9593], ["O", 0.4382, 0.9588, 0.6047], ["O", 0.5814, 0.2584, 0.8037], ["Sr", 0.9534, 0.4671, 0.8642]]}, "structure_after_r2scan": {"lattice_angstrom": [[9.567, 5.524, 0.0], [-9.567, 5.524, 0.0], [0.0, 0.0, 49.225]], "sites_fractional": [["Ga", 0.0027, 0.4997, 0.565], ["Ga", 0.1696, 0.8404, 0.5616], ["Ga", 0.0033, 0.0109, 0.5723], ["Ga", 0.1812, 0.3389, 0.571], ["Ga", 0.3346, 0.6708, 0.574], ["Ga", 0.3333, 0.1654, 0.5669], ["Ga", 0.5002, 0.5032, 0.5665], ["Ga", 0.6634, 0.8219, 0.5754], ["Ga", 0.4944, 0.992, 0.5703], ["Ga", 0.6776, 0.3419, 0.5694], ["Ga", 0.8375, 0.6689, 0.5713], ["Ga", 0.824, 0.1573, 0.5716], ["N", 0.1678, 0.67, 0.5566], ["N", 0.3365, 0.0022, 0.554], ["N", 0.1691, 0.1705, 0.5555], ["N", 0.3368, 0.5085, 0.5562], ["N", 0.5015, 0.8287, 0.5579], ["N", 0.5044, 0.3365, 0.5573], ["N", 0.6718, 0.6643, 0.5569], ["N", 0.8294, 0.9938, 0.5583], ["N", 0.6637, 0.1668, 0.5574], ["N", 0.8414, 0.5067, 0.5554], ["N", 0.001, 0.8404, 0.5578], ["N", 0.003, 0.3304, 0.5597], ["Ga", 0.1686, 0.6665, 0.5162], ["Ga", 0.3362, 0.002, 0.5153], ["Ga", 0.1658, 0.1666, 0.5169], ["Ga", 0.3333, 0.5015, 0.5171], ["Ga", 0.501, 0.832, 0.5186], ["Ga", 0.5009, 0.334, 0.5171], ["Ga", 0.6679, 0.6682, 0.5175], ["Ga", 0.8316, 0.9977, 0.5187], ["Ga", 0.666, 0.1659, 0.5179], ["Ga", 0.8332, 0.5013, 0.5163], ["Ga", 0.9974, 0.8348, 0.5172], ["Ga", 0.0001, 0.3302, 0.5178], ["N", 0.0, 0.5, 0.5042], ["N", 0.1667, 0.8333, 0.5042], ["N", 0.0, 0.0, 0.5042], ["N", 0.1667, 0.3333, 0.5042], ["N", 0.3333, 0.6667, 0.5042], ["N", 0.3333, 0.1667, 0.5042], ["N", 0.5, 0.5, 0.5042], ["N", 0.6667, 0.8333, 0.5042], ["N", 0.5, 0.0, 0.5042], ["N", 0.6667, 0.3333, 0.5042], ["N", 0.8333, 0.6667, 0.5042], ["N", 0.8333, 0.1667, 0.5042], ["Ga", 0.0, 0.5, 0.4645], ["Ga", 0.1667, 0.8333, 0.4645], ["Ga", 0.0, 0.0, 0.4645], ["Ga", 0.1667, 0.3333, 0.4645], ["Ga", 0.3333, 0.6667, 0.4645], ["Ga", 0.3333, 0.1667, 0.4645], ["Ga", 0.5, 0.5, 0.4645], ["Ga", 0.6667, 0.8333, 0.4645], ["Ga", 0.5, 0.0, 0.4645], ["Ga", 0.6667, 0.3333, 0.4645], ["Ga", 0.8333, 0.6667, 0.4645], ["Ga", 0.8333, 0.1667, 0.4645], ["N", 0.1667, 0.6667, 0.4515], ["N", 0.3333, 1.0, 0.4515], ["N", 0.1667, 0.1667, 0.4515], ["N", 0.3333, 0.5, 0.4515], ["N", 0.5, 0.8333, 0.4515], ["N", 0.5, 0.3333, 0.4515], ["N", 0.6667, 0.6667, 0.4515], ["N", 0.8333, 1.0, 0.4515], ["N", 0.6667, 0.1667, 0.4515], ["N", 0.8333, 0.5, 0.4515], ["N", 0.0, 0.8333, 0.4515], ["N", 1.0, 0.3333, 0.4515], ["Ga", 0.1667, 0.6667, 0.4117], ["Ga", 0.3333, 1.0, 0.4117], ["Ga", 0.1667, 0.1667, 0.4117], ["Ga", 0.3333, 0.5, 0.4117], ["Ga", 0.5, 0.8333, 0.4117], ["Ga", 0.5, 0.3333, 0.4117], ["Ga", 0.6667, 0.6667, 0.4117], ["Ga", 0.8333, 1.0, 0.4117], ["Ga", 0.6667, 0.1667, 0.4117], ["Ga", 0.8333, 0.5, 0.4117], ["Ga", 0.0, 0.8333, 0.4117], ["Ga", 1.0, 0.3333, 0.4117], ["N", 0.0, 0.5, 0.3987], ["N", 0.1667, 0.8333, 0.3987], ["N", 0.0, 0.0, 0.3987], ["N", 0.1667, 0.3333, 0.3987], ["N", 0.3333, 0.6667, 0.3987], ["N", 0.3333, 0.1667, 0.3987], ["N", 0.5, 0.5, 0.3987], ["N", 0.6667, 0.8333, 0.3987], ["N", 0.5, 0.0, 0.3987], ["N", 0.6667, 0.3333, 0.3987], ["N", 0.8333, 0.6667, 0.3987], ["N", 0.8333, 0.1667, 0.3987], ["Ga", 0.0, 0.5, 0.3589], ["Ga", 0.1667, 0.8333, 0.3589], ["Ga", 0.0, 0.0, 0.3589], ["Ga", 0.1667, 0.3333, 0.3589], ["Ga", 0.3333, 0.6667, 0.3589], ["Ga", 0.3333, 0.1667, 0.3589], ["Ga", 0.5, 0.5, 0.3589], ["Ga", 0.6667, 0.8333, 0.3589], ["Ga", 0.5, 0.0, 0.3589], ["Ga", 0.6667, 0.3333, 0.3589], ["Ga", 0.8333, 0.6667, 0.3589], ["Ga", 0.8333, 0.1667, 0.3589], ["N", 0.1667, 0.6667, 0.3459], ["N", 0.3333, 1.0, 0.3459], ["N", 0.1667, 0.1667, 0.3459], ["N", 0.3333, 0.5, 0.3459], ["N", 0.5, 0.8333, 0.3459], ["N", 0.5, 0.3333, 0.3459], ["N", 0.6667, 0.6667, 0.3459], ["N", 0.8333, 1.0, 0.3459], ["N", 0.6667, 0.1667, 0.3459], ["N", 0.8333, 0.5, 0.3459], ["N", 0.0, 0.8333, 0.3459], ["N", 1.0, 0.3333, 0.3459], ["H", 0.3333, 1.0, 0.3252], ["H", 0.1667, 0.1667, 0.3252], ["H", 0.3333, 0.5, 0.3252], ["H", 0.5, 0.8333, 0.3252], ["H", 0.6667, 0.6667, 0.3252], ["H", 0.6667, 0.1667, 0.3252], ["H", 0.8333, 0.5, 0.3252], ["H", 0.0, 0.8333, 0.3252], ["H", 1.0, 0.3333, 0.3252], ["Ga", 0.9992, 0.4975, 0.9991], ["Ga", 0.1608, 0.8279, 0.0024], ["Ga", 0.0026, 0.9988, 0.9966], ["Ga", 0.1655, 0.333, 0.0011], ["Ga", 0.3293, 0.6637, 0.9996], ["Ga", 0.3327, 0.1656, 0.0002], ["Ga", 0.5, 0.4992, 0.0013], ["Ga", 0.6645, 0.8293, 0.9998], ["Ga", 0.4964, 0.0005, 0.0065], ["Ga", 0.6623, 0.3342, 0.9984], ["Ga", 0.8343, 0.6665, 0.0014], ["Ga", 0.8294, 0.163, 0.9972], ["N", 0.1644, 0.6618, 0.014], ["N", 0.3292, 0.997, 0.0147], ["N", 0.1651, 0.1653, 0.0128], ["N", 0.3336, 0.5018, 0.0139], ["N", 0.4976, 0.8325, 0.0127], ["N", 0.4986, 0.3317, 0.0139], ["N", 0.6668, 0.6659, 0.0142], ["N", 0.8332, 0.9986, 0.011], ["N", 0.6657, 0.1679, 0.0123], ["N", 0.8321, 0.4969, 0.0124], ["N", 0.9968, 0.8341, 0.014], ["N", 0.9942, 0.3286, 0.0122], ["Ga", 0.1663, 0.6654, 0.0529], ["Ga", 0.3316, 1.0, 0.0539], ["Ga", 0.1659, 0.1659, 0.0522], ["Ga", 0.3335, 0.5002, 0.0529], ["Ga", 0.4996, 0.8314, 0.053], ["Ga", 0.5, 0.3332, 0.0528], ["Ga", 0.6668, 0.6664, 0.053], ["Ga", 0.8345, 0.0003, 0.0513], ["Ga", 0.6689, 0.1692, 0.0527], ["Ga", 0.8334, 0.4996, 0.0522], ["Ga", 0.9988, 0.8342, 0.0528], ["Ga", 0.999, 0.3329, 0.052], ["N", 0.0, 0.5, 0.0658], ["N", 0.1667, 0.8333, 0.0658], ["N", 0.0, 0.0, 0.0658], ["N", 0.1667, 0.3333, 0.0658], ["N", 0.3333, 0.6667, 0.0658], ["N", 0.3333, 0.1667, 0.0658], ["N", 0.5, 0.5, 0.0658], ["N", 0.6667, 0.8333, 0.0658], ["N", 0.5, 0.0, 0.0658], ["N", 0.6667, 0.3333, 0.0658], ["N", 0.8333, 0.6667, 0.0658], ["N", 0.8333, 0.1667, 0.0658], ["Ga", 0.0, 0.5, 0.1055], ["Ga", 0.1667, 0.8333, 0.1055], ["Ga", 0.0, 0.0, 0.1055], ["Ga", 0.1667, 0.3333, 0.1055], ["Ga", 0.3333, 0.6667, 0.1055], ["Ga", 0.3333, 0.1667, 0.1055], ["Ga", 0.5, 0.5, 0.1055], ["Ga", 0.6667, 0.8333, 0.1055], ["Ga", 0.5, 0.0, 0.1055], ["Ga", 0.6667, 0.3333, 0.1055], ["Ga", 0.8333, 0.6667, 0.1055], ["Ga", 0.8333, 0.1667, 0.1055], ["N", 0.1667, 0.6667, 0.1185], ["N", 0.3333, 1.0, 0.1185], ["N", 0.1667, 0.1667, 0.1185], ["N", 0.3333, 0.5, 0.1185], ["N", 0.5, 0.8333, 0.1185], ["N", 0.5, 0.3333, 0.1185], ["N", 0.6667, 0.6667, 0.1185], ["N", 0.8333, 1.0, 0.1185], ["N", 0.6667, 0.1667, 0.1185], ["N", 0.8333, 0.5, 0.1185], ["N", 0.0, 0.8333, 0.1185], ["N", 1.0, 0.3333, 0.1185], ["Ga", 0.1667, 0.6667, 0.1583], ["Ga", 0.3333, 1.0, 0.1583], ["Ga", 0.1667, 0.1667, 0.1583], ["Ga", 0.3333, 0.5, 0.1583], ["Ga", 0.5, 0.8333, 0.1583], ["Ga", 0.5, 0.3333, 0.1583], ["Ga", 0.6667, 0.6667, 0.1583], ["Ga", 0.8333, 1.0, 0.1583], ["Ga", 0.6667, 0.1667, 0.1583], ["Ga", 0.8333, 0.5, 0.1583], ["Ga", 0.0, 0.8333, 0.1583], ["Ga", 1.0, 0.3333, 0.1583], ["N", 0.0, 0.5, 0.1713], ["N", 0.1667, 0.8333, 0.1713], ["N", 0.0, 0.0, 0.1713], ["N", 0.1667, 0.3333, 0.1713], ["N", 0.3333, 0.6667, 0.1713], ["N", 0.3333, 0.1667, 0.1713], ["N", 0.5, 0.5, 0.1713], ["N", 0.6667, 0.8333, 0.1713], ["N", 0.5, 0.0, 0.1713], ["N", 0.6667, 0.3333, 0.1713], ["N", 0.8333, 0.6667, 0.1713], ["N", 0.8333, 0.1667, 0.1713], ["Ga", 0.0, 0.5, 0.211], ["Ga", 0.1667, 0.8333, 0.211], ["Ga", 0.0, 0.0, 0.211], ["Ga", 0.1667, 0.3333, 0.211], ["Ga", 0.3333, 0.6667, 0.211], ["Ga", 0.3333, 0.1667, 0.211], ["Ga", 0.5, 0.5, 0.211], ["Ga", 0.6667, 0.8333, 0.211], ["Ga", 0.5, 0.0, 0.211], ["Ga", 0.6667, 0.3333, 0.211], ["Ga", 0.8333, 0.6667, 0.211], ["Ga", 0.8333, 0.1667, 0.211], ["N", 0.1667, 0.6667, 0.2241], ["N", 0.3333, 1.0, 0.2241], ["N", 0.1667, 0.1667, 0.2241], ["N", 0.3333, 0.5, 0.2241], ["N", 0.5, 0.8333, 0.2241], ["N", 0.5, 0.3333, 0.2241], ["N", 0.6667, 0.6667, 0.2241], ["N", 0.8333, 1.0, 0.2241], ["N", 0.6667, 0.1667, 0.2241], ["N", 0.8333, 0.5, 0.2241], ["N", 0.0, 0.8333, 0.2241], ["N", 1.0, 0.3333, 0.2241], ["H", 0.3333, 1.0, 0.2448], ["H", 0.1667, 0.1667, 0.2448], ["H", 0.3333, 0.5, 0.2448], ["H", 0.5, 0.8333, 0.2448], ["H", 0.6667, 0.6667, 0.2448], ["H", 0.6667, 0.1667, 0.2448], ["H", 0.8333, 0.5, 0.2448], ["H", 0.0, 0.8333, 0.2448], ["H", 1.0, 0.3333, 0.2448], ["O", 0.0742, 0.1814, 0.7216], ["N", 0.63, 0.0278, 0.839], ["N", 0.0296, 0.2701, 0.6516], ["N", 0.0367, 0.0684, 0.6089], ["Ti", 0.4591, 0.0514, 0.9031], ["O", 0.6411, 0.5366, 0.918], ["Ti", 0.2972, 0.6396, 0.81], ["Sr", 0.1787, 0.4044, 0.7041], ["O", 0.713, 0.1195, 0.7832], ["O", 0.2658, 0.2525, 0.8137], ["O", 0.8933, 0.9472, 0.836], ["O", 0.3845, 0.5998, 0.7263], ["O", 0.2513, 0.5447, 0.8418], ["O", 0.4867, 0.2274, 0.9102], ["Ti", 0.727, 0.7746, 0.6457], ["O", 0.3224, 0.3217, 0.9263], ["Sr", 0.5143, 0.0993, 0.7576], ["Ti", 0.4654, 0.3235, 0.6733], ["N", 0.631, 0.7562, 0.6113], ["O", 0.3878, 0.4265, 0.6833], ["O", 0.7426, 0.4501, 0.8747], ["O", 0.3573, 0.8419, 0.6635], ["O", 0.3391, 0.5575, 0.9129], ["Sr", 0.8952, 0.8238, 0.7684], ["Ti", 0.3432, 0.4708, 0.9457], ["O", 0.9117, 0.0912, 0.9102], ["O", 0.8646, 0.3114, 0.9078], ["Ti", 0.6826, 0.6674, 0.9465], ["Sr", 0.4962, 0.8487, 0.7066], ["Ti", 0.682, 0.2484, 0.6939], ["Ti", 0.4755, 0.3037, 0.9436], ["N", 0.0656, 0.8458, 0.8076], ["O", 0.3103, 0.9095, 0.715], ["Sr", 0.0358, 0.2065, 0.8246], ["O", 0.2684, 0.1839, 0.6564], ["O", 0.8197, 0.6603, 0.9638], ["Ti", 0.9079, 0.3418, 0.6597], ["N", 0.1088, 0.6591, 0.9099], ["O", 0.2687, 0.6311, 0.6081], ["Sr", 0.1906, 0.1919, 0.7654], ["Ti", 0.9045, 0.7866, 0.8346], ["O", 0.6433, 0.3364, 0.9614], ["N", 0.3483, 0.1464, 0.9628], ["O", 0.6447, 0.1092, 0.7165], ["N", 0.1493, 0.8182, 0.965], ["O", 0.9534, 0.066, 0.7801], ["O", 0.721, 0.204, 0.6581], ["O", 0.3356, 0.9209, 0.9266], ["Sr", 0.5034, 0.4614, 0.8151], ["O", 0.1749, 0.3505, 0.876], ["O", 0.7698, 0.8099, 0.9194], ["N", 0.5727, 0.4185, 0.6439], ["O", 0.2769, 0.3604, 0.6036], ["Ti", 0.696, 0.1888, 0.8159], ["N", 0.6144, 0.0297, 0.9059], ["Sr", 0.7374, 0.9121, 0.8741], ["Ti", 0.7717, 0.5249, 0.6329], ["Ti", 0.1408, 0.7546, 0.8243], ["Ti", 0.7812, 0.1429, 0.9233], ["N", 0.0323, 0.9977, 0.9587], ["O", 0.5759, 0.7332, 0.6678], ["Ti", 0.1514, 0.823, 0.889], ["Ti", 0.4827, 0.7087, 0.7567], ["O", 0.1812, 0.3658, 0.9647], ["O", 0.4395, 0.8481, 0.7566], ["O", 0.4661, 0.1398, 0.6756], ["Sr", 0.9379, 0.6243, 0.6971], ["Ti", 0.2007, 0.9802, 0.9456], ["Ti", 0.653, 0.5411, 0.8798], ["N", 0.6703, 0.7996, 0.7447], ["O", 0.7857, 0.1241, 0.6078], ["N", 0.038, 0.7356, 0.858], ["N", 0.106, 0.9524, 0.9086], ["N", 0.8876, 0.3663, 0.6958], ["O", 0.8725, 0.3257, 0.8238], ["N", 0.3453, 0.9684, 0.8715], ["O", 0.9312, 0.5165, 0.646], ["O", 0.6159, 0.3759, 0.7011], ["Sr", 0.1956, 0.8043, 0.7598], ["O", 0.6321, 0.7892, 0.9636], ["Sr", 0.5992, 0.6049, 0.7076], ["Ti", 0.951, 0.9564, 0.9251], ["O", 0.122, 0.8694, 0.6718], ["Sr", 0.3982, 0.5477, 0.6374], ["Sr", 0.292, 0.2163, 0.8814], ["O", 0.2902, 0.0516, 0.7677], ["Sr", 0.0843, 0.3404, 0.9196], ["N", 0.3436, 0.8294, 0.8204], ["Sr", 0.3266, 0.0782, 0.8154], ["Sr", 0.0468, 0.0459, 0.6828], ["Sr", 0.8396, 0.0958, 0.7427], ["Sr", 0.158, 0.7449, 0.6311], ["O", 0.8658, 0.6704, 0.6077], ["N", 0.8277, 0.9622, 0.6541], ["N", 0.1187, 0.6092, 0.7992], ["Ti", 0.916, 0.1105, 0.6303], ["O", 0.7956, 0.6632, 0.6613], ["O", 0.7232, 0.3816, 0.6049], ["Ti", 0.2186, 0.1915, 0.6218], ["N", 0.4661, 0.4683, 0.8655], ["Ti", 0.4527, 0.895, 0.8521], ["Ti", 0.3409, 0.5276, 0.8731], ["Ti", 0.1601, 0.677, 0.9464], ["Sr", 0.8692, 0.5071, 0.7878], ["Sr", 0.6918, 0.9007, 0.8021], ["O", 0.3161, 0.6589, 0.9617], ["O", 0.9439, 0.6625, 0.7441], ["Sr", 0.5356, 0.1837, 0.6264], ["O", 0.3224, 0.1336, 0.6033], ["N", 0.4449, 0.6294, 0.7919], ["Sr", 0.5759, 0.9281, 0.638], ["N", 0.5044, 0.4968, 0.9628], ["O", 0.0138, 0.5157, 0.9616], ["O", 0.7625, 0.7102, 0.864], ["O", 0.4696, 0.7574, 0.8713], ["O", 0.78, 0.6659, 0.8084], ["Sr", 0.4847, 0.7973, 0.9259], ["Ti", 0.3062, 0.9539, 0.6815], ["Sr", 0.8285, 0.4852, 0.9286], ["O", 0.803, 0.154, 0.9603], ["O", 0.4376, 0.9556, 0.6048], ["O", 0.5836, 0.2612, 0.8049], ["Sr", 0.9644, 0.468, 0.865]]}, "definitions": "The barrier for holes is the channel's valence edge less the insulator's, and that for electrons is the insulator's conduction edge less the channel's. By our own rule, the glass's valence edge passes over one filled level for every 20 anions, which in oxides usually puts it 0.2 to 0.7 eV under the highest, and with nitrogen can put it further. Its conduction edge passes over up to as many empty levels that are spread over fewer than ten atoms.", "run_times": ["r²SCAN and HSE06 on the channel's crystal (4 atoms): 11 s on 16 vCPUs (Intel Xeon).", "melt, quench and vibrations of the glass with PET-MAD, 6 runs (106 atoms): 2,241 to 2,331 s each on 4 vCPUs (AMD EPYC).", "r²SCAN relaxation of the glass in the DFT code, 6 runs (106 atoms): 180 to 660 s each on 16 vCPUs (AMD EPYC, Intel Xeon).", "levels of the glass in the DFT code, once with HSE06 and twice with dielectric-dependent PBE0, 6 runs (106 atoms): 313 to 678 s each on 16 vCPUs (AMD EPYC, Intel Xeon).", "melt and quench of the insulator on the channel with PET-MAD, 10 runs (291 atoms): 719 to 1,641 s each on 16 vCPUs (AMD EPYC, Intel Xeon).", "r²SCAN relaxation of the stack in the DFT code, 10 runs (381 atoms): 580 to 1,296 s each on 16 vCPUs (AMD EPYC, Intel Xeon)."]}